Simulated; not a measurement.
{"title": "Pd dissolved in Nb₂N", "series": ["Guests in Nb₂N, between the sites", "Guests in Nb₂N, on the N site", "Guests in Nb₂N, on the Nb site", "Pd in conducting nitrides, between the sites", "Pd in conducting nitrides, on a metal's site", "Pd in conducting nitrides, on a non-metal's site"], "method": "Plane-wave PAW DFT in our DFT code, in a neutral periodic cell of the ideal crystal, of fixed size, at 0 K, with no zero-point energy or spin–orbit coupling. The learned potential PET-OMat-S 1.0 proposed starting structures, and gives none of the values. r²SCAN relaxed them with quicker settings: a 2×2×2 k-mesh, a smearing of 0.2 eV, coarser grids, larger cores for a host's late metals, and plane waves that fade out around 390 eV. r²SCAN's energies are single points at those structures, on a 6×6×6 mesh (interpolated from a coarser one) with that cutoff at 510 eV and a search for lower electronic and magnetic states, and are extrapolated from a smearing of 0.1 eV to none. PBEsol, RPBE and optB86b-vdW gave single points on the coarse mesh, with spin only where r²SCAN has moments and with those structures stretched to each one's own lattice, and take r²SCAN's correction for the mesh.", "definitions": "A solution energy is that of putting one guest atom in the crystal, and is positive where that costs energy. The guest comes from face-centred cubic Pd. A removed host atom goes to a reservoir at either of two limits. Each is where the host meets that pure element (body-centred cubic Nb; N₂ gas) or, if that comes first, where the other element's vacancies cost nothing. Each method has its own limits, which are named as in r²SCAN. These are outer bounds, which ignore antisites, the host's other compounds and any that the guest would form. A relaxation volume is by how much the defect would swell the crystal at a fixed shape (which the bulk modulus also assumes), from the cell's pressure. The strain energy is roughly what that swelling would take off the solution energy, and hasn't been taken off. A route's highest saddle includes the making of any vacancy, and so is its activation energy in equilibrium, along its easiest direction. Routes and sites that aren't listed aren't compared, and may be lower.", "known_errors": "These solution energies haven't been checked against measurements. Interstitials' barriers in compounds haven't been checked against measurements. In compounds, activation energies were on average 51% off the measured ones, and 9 of 10 were too high. That misses our mark for the values. In tests, a final mesh 1.6 times as dense moved 9 solution energies by 0.03 eV on average (0.9% of their size, and 0.06 eV at most). Cells of twice the size moved 15 solution energies by 0.05 eV on average (1.4% of their size, and 0.19 eV at most). VASP in our DFT code's place moved 9 solution energies by 0.01 eV on average (0.3% of their size, and 0.03 eV at most).", "doubts": ["Some of these results are doubtful; see the notes after them."], "host": {"name": "Nb₂N", "structure": "ε-Fe₂N type, a hexagonal metal with half its octahedral holes filled", "space_group": "P-31m (162)", "r²SCAN lattice constants, Å": [5.304, 5.304, 4.977], "r²SCAN bulk modulus, GPa": 270, "supercell": "108 sites, at least 11.72 Å from their images", "formation energy, eV per atom": {"r²SCAN": -1.05, "PBEsol": -1.07, "RPBE": -0.81, "optB86b-vdW": -1.05}, "r²SCAN mean Bader charges, e": {"Nb": 0.89, "N": -1.78}, "r²SCAN chemical potentials, in eV from the pure elements'": {"Nb-rich": {"Nb": 0.0, "N": -3.15}, "N-rich": {"Nb": -1.58, "N": 0.0}}}, "sites": {"on the Nb site": {"solution energy, eV": {"against pure Nb": {"r²SCAN": 2.34, "PBEsol": 2.4, "RPBE": 2.2, "optB86b-vdW": 2.32}, "Nb-rich": {"r²SCAN": 2.34, "PBEsol": 2.4, "RPBE": 2.2, "optB86b-vdW": 2.32}, "N-rich": {"r²SCAN": 0.77, "PBEsol": 0.79, "RPBE": 0.98, "optB86b-vdW": 0.75}}, "agreement": "r²SCAN, PBEsol, RPBE and optB86b-vdW put its value against pure Nb from 2.20 to 2.40 eV, a spread of 9% of r²SCAN's value.", "in r²SCAN": {"guest's nearest atoms' distances, Å": {"N": [2.29, 2.44, 2.44], "Nb": [2.77, 2.82, 2.82, 2.89, 2.89]}, "guest's Bader charge, e": -0.56, "guest's Bader volume, Å³": 17.6, "guest's moment, μB": 0.0, "relaxation volume, Å³": 0.4, "those distances in the perfect crystal, Å": {"N": [2.16, 2.17, 2.17]}, "guest's distance from the site, Å": 0.37, "largest move of a host atom, Å": 0.15, "strain energy of the fixed cell, eV": 0.0, "atoms around the guest (x y z from it, Å)": "N -1.03 1.79 0.99; N 1.77 0.17 -1.67; N -1.03 -1.45 -1.67; Nb 0.82 -1.43 2.22; Nb 0.78 1.68 2.13; Nb -1.85 0.17 2.13; Nb 2.54 -1.34 -0.36; Nb -0.11 -2.87 -0.36; Nb 2.52 1.64 -0.32; Nb -2.68 -1.37 -0.32; Nb -0.10 3.18 -0.31; Nb -2.71 1.68 -0.31; Nb 0.80 -1.38 -2.79; Nb 0.83 1.64 -2.85; Nb -1.84 0.10 -2.85; N 1.66 -2.88 0.89"}}, "on the N site": {"solution energy, eV": {"against pure N": {"r²SCAN": 7.19, "PBEsol": 7.46, "RPBE": 6.46, "optB86b-vdW": 7.29}, "Nb-rich": {"r²SCAN": 4.04, "PBEsol": 4.25, "RPBE": 4.02, "optB86b-vdW": 4.14}, "N-rich": {"r²SCAN": 7.19, "PBEsol": 7.46, "RPBE": 6.46, "optB86b-vdW": 7.29}}, "agreement": "r²SCAN, PBEsol, RPBE and optB86b-vdW put its value against pure N from 6.46 to 7.46 eV, a spread of 14% of r²SCAN's value.", "in r²SCAN": {"guest's nearest atoms' distances, Å": {"Nb": [2.34, 2.43, 2.43, 2.53, 2.66, 2.8], "N": [2.94, 2.95]}, "guest's Bader charge, e": -1.42, "guest's Bader volume, Å³": 19.1, "guest's moment, μB": 0.0, "relaxation volume, Å³": 18.0, "those distances in the perfect crystal, Å": {"Nb": [2.17, 2.17, 2.17, 2.17, 2.17, 2.17]}, "guest's distance from the site, Å": 0.64, "largest move of a host atom, Å": 0.73, "strain energy of the fixed cell, eV": 0.19, "atoms around the guest (x y z from it, Å)": "Nb -1.72 0.67 1.44; Nb 1.66 -1.46 1.01; Nb -0.25 -1.65 -1.77; Nb -0.47 1.94 -1.55; Nb 1.54 1.85 1.13; Nb 2.35 0.33 -1.48; N -2.20 1.93 -0.25; N 0.59 -2.89 -0.20; Nb -1.21 -2.69 1.02; Nb -2.95 0.27 -1.45; N -2.15 -1.22 2.32", "each Wyckoff site's energy over the lowest, with the quicker settings, eV": [["1a", 0.08], ["2d", 0.0]]}}, "added, as an interstitial": {"solution energy, eV": {"r²SCAN": 5.32, "PBEsol": 5.46, "RPBE": 5.36, "optB86b-vdW": 5.23}, "agreement": "r²SCAN, PBEsol, RPBE and optB86b-vdW put it from 5.23 to 5.46 eV, a spread of 4% of r²SCAN's value.", "in r²SCAN": {"form": "The guest lies off the sites, 2.17 Å from the nearest.", "guest's nearest atoms' distances, Å": {"Nb": [2.44, 2.44, 2.44, 2.44, 2.44, 2.44], "N": [2.62, 2.62, 3.06, 3.06, 3.06, 3.06, 3.06, 3.06]}, "guest's Bader charge, e": -0.95, "guest's Bader volume, Å³": 15.6, "guest's moment, μB": 0.0, "relaxation volume, Å³": 15.7, "atoms around the guest (x y z from it, Å)": "Nb 0.98 -1.70 1.45; Nb -1.96 0.00 1.45; Nb 0.98 1.70 1.45; Nb -0.98 -1.70 -1.45; Nb 1.96 0.00 -1.45; Nb -0.98 1.70 -1.45; N 0.00 0.00 2.62; N 0.00 0.00 -2.62; N 0.00 -3.06 0.00; N -2.65 -1.53 0.00; N 2.65 -1.53 0.00; N 2.65 1.53 0.00; N 0.00 3.06 0.00; N -2.65 1.53 0.00", "strain energy of the fixed cell, eV": 0.14}}}, "compared": {"Nb-rich": {"lowest of these sites": {"r²SCAN": "Nb site", "PBEsol": "Nb site", "RPBE": "Nb site", "optB86b-vdW": "Nb site"}, "each route's highest saddle over the guest on its lowest site, eV": {"as an interstitial": {"r²SCAN": 3.98, "PBEsol": 3.96, "RPBE": 4.03, "optB86b-vdW": 3.83}, "by Nb vacancies": {"r²SCAN": 5.81, "PBEsol": 6.02, "RPBE": 5.39, "optB86b-vdW": 5.87}}, "lowest of these routes": {"r²SCAN": "as an interstitial", "PBEsol": "as an interstitial", "RPBE": "as an interstitial", "optB86b-vdW": "as an interstitial"}}, "N-rich": {"lowest of these sites": {"r²SCAN": "Nb site", "PBEsol": "Nb site", "RPBE": "Nb site", "optB86b-vdW": "Nb site"}, "each route's highest saddle over the guest on its lowest site, eV": {"as an interstitial": {"r²SCAN": 5.56, "PBEsol": 5.57, "RPBE": 5.25, "optB86b-vdW": 5.41}, "by Nb vacancies": {"r²SCAN": 4.24, "PBEsol": 4.41, "RPBE": 4.17, "optB86b-vdW": 4.29}}, "lowest of these routes": {"r²SCAN": "by Nb vacancies", "PBEsol": "by Nb vacancies", "RPBE": "by Nb vacancies", "optB86b-vdW": "by Nb vacancies"}}}, "notes_on_the_results": {"doubts": ["With the quicker settings r²SCAN also found a structure 0.58 eV under the lowest interstitial, in which the defect has come apart or disordered the host. It isn't counted.", "The route as an interstitial has doubts, which its own record lists."]}, "run_times": ["r²SCAN relaxation of the perfect supercell, in our DFT code (108 atoms): 61 s on 16 vCPUs (AMD EPYC).", "r²SCAN single points at the full cutoff, on the fine mesh with a search for lower electronic states, and on the coarse mesh, in our DFT code (108 atoms): 679 s on 16 vCPUs (AMD EPYC).", "single points in PBEsol, RPBE, optB86b-vdW, in our DFT code (108 atoms): 146 s on 8 vCPUs (AMD EPYC).", "relaxations of a reference crystal or molecule in each functional, in our DFT code, 8 runs (1 to 9 atoms): 7 to 87 s each on 8 vCPUs (AMD EPYC, Intel Xeon).", "a search for single sites' forms with the learned potential PET-OMat-S 1.0, which only proposes structures, 2 runs (108 atoms): 65 to 137 s each on 4 vCPUs (AMD EPYC).", "r²SCAN relaxations of one site, in our DFT code, 2 runs (108 atoms): 108 to 242 s each on 8 vCPUs (AMD EPYC 9755).", "r²SCAN single points at the full cutoff, on the fine mesh with a search for lower electronic states, and on the coarse mesh, in our DFT code, 5 runs (108 to 109 atoms): 32 to 43 s each on one H100.", "single points in PBEsol, RPBE, optB86b-vdW, in our DFT code, 3 runs (108 to 109 atoms): 10 to 20 s each on one H100.", "a search for forms and paths with the learned potential PET-OMat-S 1.0, which only proposes structures (109 atoms): 1,291 s on 8 vCPUs (AMD EPYC).", "a stretch of the search for the lowest path, which is many r²SCAN relaxations and elastic bands, in our DFT code (109 atoms): 372 s on one H100."]}